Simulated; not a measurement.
{"formula": "TaIr2Ge2", "space_group": "Pnnm", "property": "surface energy and work function", "of": {"face": "(0 1 0)", "terminations": ["Ge, with Ir at 0.47 Å beneath it as cut", "Ta, with IrGe at 0.90 Å beneath it as cut"]}, "method": {"name": "r²SCAN on a slab", "program": "dft", "known_error": "In our r²SCAN tests, work functions were 0.2 eV too low on average and up to 0.7 (37 faces of 16 crystals), and five elements' mean surface energies within 21% of measurement; compounds' are untested."}, "notes": ["The surface stress is rough: in our test on one face of a metal, it went from 0.8 to 1.9 N/m with the mesh and the thickness.", "The cut breaks 16.0 Ir–Ge (2.50 to 2.52 Å), 12.0 Ta–Ir (2.87 Å), 8.0 Ta–Ge (2.88 Å) and 4.0 Ir–Ir (2.84 Å) bonds per nm², for the two new faces together.", "The slab's two sides differ, so its energy and stress are their means, and any pair of numbers is in the order of the terminations.", "The slab is bare and stoichiometric. A learned potential (PET-OMat) chose its cut and starting positions, from which r²SCAN relaxed it, with its middle held. A reconstruction may have been missed, and no other thickness was tried.", "The values leave out spin–orbit coupling."], "values": {"mean_surface_energy_J_per_m2": 2.22, "work_function_eV": [4.82, 3.88], "mean_tensile_surface_stress_averaged_over_directions_N_per_m": 1.2, "outer_atoms_move_out_from_slab_middle_A": [{"Ge": 0.09}, {"Ta": -0.2}]}, "structure": {"cell": {"a": 8.516, "b": 12.573, "c": 2.928}, "sites": [["Ta", "4g", 0.1088, 0.1303, 0], ["Ir", "4g", 0.3558, 0.4434, 0], ["Ir", "4g", 0.4184, 0.2212, 0], ["Ge", "4g", 0.1154, 0.56, 0], ["Ge", "4g", 0.2911, 0.816, 0]], "relaxed_in": "r²SCAN", "starting_structure": "a calculated one from the Open Quantum Materials Database", "slab": {"atoms": 20, "thickness_A": 12.6, "surface_cell": {"a": 2.93, "b": 8.52, "gamma": 90.0}}}, "ground_state": {"method": "r²SCAN", "program": "dft", "energy_above_hull_meV_per_atom": 73, "magnetic_order": "none"}, "run_times": {"this_property": ["The learned potential PET-OMat, first guess at the structure, which DFT may not use (20 atoms): 11 s on 4 vCPUs (AMD EPYC).", "The learned potential PET-OMat, screening and relaxations of candidate slabs, 4 runs (at most 112 atoms): from 58 s (1 face) to 3.6 min (13 faces) on 16 vCPUs (AMD EPYC), summing to 7.0 min.", "r²SCAN relaxation in a fixed cell, 3 runs (cell with vacuum): from 24 s (20 atoms, 65 k-points, 6 steps) to 2.6 min (100 atoms, 15 k-points, 7 steps) on 16 vCPUs (AMD EPYC), summing to 4.1 min.", "r²SCAN single point, 6 runs: from 26 s (20 atoms, 133 k-points, cell with vacuum) to 3.5 min (100 atoms, 28 k-points, cell with vacuum) on 16 vCPUs (AMD EPYC), summing to 7.3 min.", "Together these used 4.9 vCPU-hours.", "These runs were for 3 cuts of its faces together."]}}